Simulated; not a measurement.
{"formula": "PdPtCu4", "space_group": "F-43m", "property": "relaxed structure and formation energy", "method": {"name": "r²SCAN", "program": "dft", "known_error": "On alloys and other crystals with few anions or none in our tests, it missed measured formation enthalpies by 0.05 eV per atom and volumes by 1.5% on average. Its competing phases and elements may have used any of our builds. Put on one zero, their energies agreed within 0.13 meV per atom in nine of ten, but about one magnetic run in fifty ended in another state."}, "notes": ["A learned potential took the relaxation's first steps, and DFT finished it. No distortion of lower symmetry was looked for, except any that an order of spins or orbitals brings, so the crystal may be unstable against one.", "The values with spin–orbit coupling rest on a further run, with no atom moved. All the others leave it out.", "The hull is built from a list of measured and predicted phases of these elements, in the same method. Most of those were relaxed by a learned potential and then loosely by DFT, which in a few left the potential's cell as it was.", "In our tests the cohesive energies of 22 transition metals missed by 0.4 eV per atom on average, and a compound carries its elements' errors in proportion.", "The states at the Fermi level are averaged over about 0.1 eV.", "The formation energy is relative to fcc Pd (ferromagnetic in r²SCAN, unlike the real metal; the moments lower that metal by about 10 meV per Pd atom), fcc Pt and fcc Cu."], "values": {"formation_energy_eV_per_atom": -0.074, "energy_above_hull_meV_per_atom": 74, "cohesive_energy_eV_per_atom": 4.3, "band_gap_eV": 0.0, "states_at_fermi_level_per_eV_per_atom": 0.31, "unenhanced_sommerfeld_coefficient_mJ_per_K2_per_mol_of_atoms": 0.72, "density_g_per_cm3": 12.2, "volume_Å3_per_atom": 12.61, "magnetic_order": "none", "formation_energy_with_spin_orbit_eV_per_atom": -0.066, "band_gap_with_spin_orbit_eV": 0.0, "states_at_fermi_level_with_spin_orbit_per_eV_per_atom": 0.32, "dimensions_of_bonding": 3, "is_polar": false, "nearest_neighbours_Å": {"Cu–Cu": 2.37, "Pd–Cu": 2.78, "Pt–Cu": 2.78}, "neighbours": {"Pd": "12 Cu at 2.78 Å and 4 Pt at 2.91 Å", "Pt": "12 Cu at 2.78 Å and 4 Pd at 2.91 Å", "Cu": "6 Cu (3 at 2.37 and 3 at 2.38 Å), 3 Pt at 2.78 Å and 3 Pd at 2.78 Å [icosahedron]"}, "lowest_mixture_of_other_formulas": [{"formula": "PtCu3", "space_group": "P4/mmm", "share_of_atoms": 0.667, "formation_energy_eV_per_atom": -0.16, "structure_is_by_analogy": true}, {"formula": "PdCu", "space_group": "Pm-3m", "share_of_atoms": 0.333, "formation_energy_eV_per_atom": -0.124, "structure_is_from": "the Materials Project"}], "energy_above_that_mixture_meV_per_atom": 74}, "structure": {"cell": {"a": 6.714}, "sites": [["Pd", "4a", 0, 0, 0], ["Pt", "4c", 0.25, 0.25, 0.25], ["Cu", "16e", 0.6249, 0.6249, 0.6249]], "relaxed_in": "r²SCAN", "before_relaxation": {"source": "a calculated one from the Alexandria database", "space_group": "F-43m", "cell": {"a": 6.797}, "sites": [["Pd", "4a", 0, 0, 0], ["Pt", "4c", 0.25, 0.25, 0.25], ["Cu", "16e", 0.6249, 0.6249, 0.6249]]}}, "notes_on_the_results": {"notes": ["Another structure of this formula, one from Alexandria in space group Cmcm, lies 61 meV per atom below the crystal. That structure has a formation energy of −0.135 eV per atom and 12.8 Å³ per atom, and is listed with 12 atoms in its primitive cell. On its own mesh of k-points, that structure's gap is zero in r²SCAN.", "No lower state came from starting with parallel or opposed spins."]}, "run_times": {"relaxation_and_ground_state": ["The learned potential PET-MAD, first guess at the structure, which DFT may not use (6 atoms): 7 s on 4 vCPUs (AMD EPYC).", "r²SCAN single point, 9 runs: from 6 s (6 atoms, 8×8×8 k-mesh, light settings) to 28 s (12 atoms, 256 k-points, spin-polarised, light settings) on 4 vCPUs (Intel Xeon), summing to 2.0 min.", "r²SCAN relaxation (6 atoms, 8×8×8 k-mesh, 4 steps): 10 s on 4 vCPUs (Intel Xeon).", "r²SCAN single point with band energies (6 atoms, 9×9×9 k-mesh, bands at 108 k-points): 16 s on 4 vCPUs (Intel Xeon).", "r²SCAN single point with density of states (6 atoms, 6×6×6 k-mesh, 12×12×12 k-mesh for the density of states): 12 s on 4 vCPUs (Intel Xeon).", "r²SCAN+SOC single point with density of states (6 atoms, 6×6×6 k-mesh, 12×12×12 k-mesh for the density of states): 7 s on 16 vCPUs (Intel Xeon).", "Together these used 13 vCPU-minutes."]}}